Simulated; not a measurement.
{"material": "PtSeS on PdSe₂", "family": "stacked monolayers of transition-metal dichalcogenides", "design": {"first": "PdSe2", "second": "PtSeS"}, "what": "The band offsets of one monolayer on another. The barrier for an electron is the second sheet's conduction edge less the first's, and for a hole the first's valence edge less the second's. Where a sheet's two faces are of different elements, the one named last faces the other sheet. A polar sheet's free structure may be given either way up. No sheet's stability was tested. Structures are Cartesian, in Å.", "method": "Each free sheet is relaxed in r²SCAN+rVV10 within its structure type, after a rough relaxation in PBEsol. Its band edges against the vacuum are HSE06's, with r²SCAN's shift by spin–orbit coupling. A slightly strained common cell, relaxed in r²SCAN+rVV10, adds the dipole that joining makes. It stands for a twisted or incommensurate stack, on which the spacing and binding depend. The sheets' mixing of states and screening of each other are left out, as are excitons, and an alloy is one ordered cell. All is in VASP, without spin polarisation.", "check_against_measurements": {"summary": "Five measured barriers for electrons, all between dichalcogenides of Mo, W or Pt, were missed by 0.07 eV on average, and the difference between two that share a sheet by 0.13 eV, against 0.29 for predicting no change. Three are differences of excitons' energies that neglect their binding, so are probably too small (Baranowski 2017, Catanzaro 2023, Zhao 2024), one is converted from a valence offset (Li 2021, with Goryca 2019's gaps), and the only one from tunnelling spectra was missed by 0.26 eV (Zhang 2025). No polar sheet, no sheet of Zr, Hf or Pd, and no gap or binding energy was checked.", "properties": {"barrier for electrons": {"bar": "missed, with only five measured junctions and four independent changes, where it asks for six of each (their error in a change was 0.13 eV, against 0.29 for predicting none)", "least_change_taken_as_resolved": "0.3 eV"}}, "failed": {"barrier for holes": "an error in a change of 1.12 eV, against a bar of 0.35 and 1.07 for predicting no change, mostly through three doubtful measurements among nine"}}, "first": {"name": "PdSe2", "formula": "PdSe2", "structure_type": "pentagons, like PdSe₂", "edges_against_the_facing_vacuum_eV": {"r2SCAN": {"valence": -5.602, "conduction": -3.962}, "HSE06": {"valence": -6.01, "conduction": -3.734}, "HSE06_with_spin_orbit_shift": {"valence": -6.001, "conduction": -3.749}}, "edges_in_this_cell's_zone": ["0.42 Å⁻¹ from Γ", "0.58 Å⁻¹ from Γ"], "gap_eV": 2.252, "least_direct_gap_eV": 2.351, "vacuum_rise_from_far_to_facing_side_eV": 0.0, "before_relaxing": {"symbols": ["Pd", "Pd", "Se", "Se", "Se", "Se"], "cell": [[5.7498, 0.0, 0.0], [0.0, 5.8793, 0.0], [0.0, 0.0, 15.3986]], "positions": [[0.0, 0.0, 7.6993], [2.8749, 2.93965, 7.6993], [2.242422, -0.67612, 7.0], [-2.242422, 0.67612, 8.3986], [0.632478, 2.26353, 7.0], [-0.632478, -2.26353, 8.3986]]}, "relaxed": {"symbols": ["Pd", "Pd", "Se", "Se", "Se", "Se"], "cell": [[5.646176, 0.0, 0.0], [0.0, 5.847984, 0.0], [0.0, 0.0, 15.520992]], "positions": [[0.0, 0.0, 7.760496], [2.823088, 2.923992, 7.760496], [2.21653, 5.15414, 7.0], [3.429645, 0.693845, 8.520992], [0.606557, 2.230148, 7.0], [5.039618, 3.617837, 8.520992]]}}, "second": {"name": "PtSeS", "formula": "PtSeS", "structure_type": "octahedra, like CdI₂", "edges_against_the_facing_vacuum_eV": {"r2SCAN": {"valence": -6.623, "conduction": -4.838}, "HSE06": {"valence": -6.923, "conduction": -4.655}, "HSE06_with_spin_orbit_shift": {"valence": -6.786, "conduction": -4.675}}, "edges_in_this_cell's_zone": ["Γ", "0.45 Å⁻¹ from Γ"], "gap_eV": 2.111, "least_direct_gap_eV": 2.29, "vacuum_rise_from_far_to_facing_side_eV": 0.744, "before_relaxing": {"symbols": ["S", "Pt", "Se"], "cell": [[3.4463, 0.0, 0.0], [-1.72315, 2.984583, 0.0], [0.0, 0.0, 16.970596]], "positions": [[-0.0, 1.989722, 7.0], [0.0, 0.0, 8.359818], [1.72315, 0.994861, 9.970596]]}, "relaxed": {"symbols": ["S", "Pt", "Se"], "cell": [[3.606292, 0.0, 0.0], [-1.803146, 3.12314, 0.0], [0.0, 0.0, 16.576884]], "positions": [[-0.0, 2.082093, 7.0], [-0.0, 0.0, 8.224162], [1.803146, 1.041047, 9.576884]]}}, "alignment": "type II, with electrons in PtSeS and holes in PdSe₂, 1.53 eV apart", "barriers_from_first_into_second_eV": {"electron": -0.726, "hole": 0.585}, "stack": {"principal_strains": [[0.0118, -0.0001], [0.0001, -0.0114]], "spacing_A": 3.165, "rigid_binding_meV_per_A2": 15.78, "rise_of_second_sheet_by_the_dipole_eV": 0.2, "before_relaxing": {"symbols": ["Pd", "Pd", "Se", "Se", "Se", "Se", "Pd", "Pd", "Se", "Se", "Se", "Se", "Pd", "Pd", "Se", "Se", "Se", "Se", "Pd", "Pd", "Se", "Se", "Se", "Se", "Pd", "Pd", "Se", "Se", "Se", "Se", "S", "Pt", "Se", "S", "Pt", "Se", "S", "Pt", "Se", "S", "Pt", "Se", "S", "Pt", "Se", "S", "Pt", "Se", "S", "Pt", "Se", "S", "Pt", "Se", "S", "Pt", "Se", "S", "Pt", "Se", "S", "Pt", "Se", "S", "Pt", "Se", "S", "Pt", "Se", "S", "Pt", "Se", "S", "Pt", "Se"], "cell": [[12.860512, 0.0, 0.0], [0.433181, 12.987862, 0.0], [0.0, 0.0, 21.436876]], "positions": [[10.548319, 7.792717, 7.760496], [6.646847, 6.493931, 7.760496], [6.143214, 4.233693, 7.0], [7.15048, 8.754167, 8.520992], [8.958037, 6.090583, 7.0], [4.335657, 6.897277, 8.520992], [7.802944, 2.597572, 7.760496], [3.901472, 1.298786, 7.760496], [3.83102, 12.02641, 7.0], [4.405105, 3.559023, 8.520992], [6.212662, 0.895439, 7.0], [1.590282, 1.702132, 8.520992], [5.49075, 10.390289, 7.760496], [1.589278, 9.091503, 7.760496], [1.085645, 6.831265, 7.0], [2.092911, 11.35174, 8.520992], [3.900468, 8.688156, 7.0], [12.138601, 9.494849, 8.520992], [2.745375, 5.195145, 7.760496], [11.704415, 3.896358, 7.760496], [11.200783, 1.636121, 7.0], [12.208049, 6.156595, 8.520992], [1.155093, 3.493011, 7.0], [9.393226, 4.299705, 8.520992], [0.0, 0.0, 7.760496], [9.392222, 11.689075, 7.760496], [8.888589, 9.428838, 7.0], [9.462674, 0.96145, 8.520992], [11.703412, 11.285728, 7.0], [7.081032, 12.092422, 8.520992], [11.153734, 8.251336, 11.859992], [12.630811, 9.694432, 13.084154], [10.649539, 10.27167, 14.436876], [10.180852, 4.787907, 11.859992], [11.657929, 6.231002, 13.084154], [9.676657, 6.80824, 14.436876], [9.207969, 1.324477, 11.859992], [10.685046, 2.767572, 13.084154], [8.703774, 3.34481, 14.436876], [8.668268, 10.848909, 11.859992], [10.145345, 12.292004, 13.084154], [8.164073, 12.869242, 14.436876], [7.695386, 7.385479, 11.859992], [9.172462, 8.828574, 13.084154], [7.191191, 9.405812, 14.436876], [6.722503, 3.922049, 11.859992], [8.19958, 5.365145, 13.084154], [6.218308, 5.942383, 14.436876], [5.749621, 0.458619, 11.859992], [7.226697, 1.901715, 13.084154], [5.245426, 2.478953, 14.436876], [5.209919, 9.983051, 11.859992], [6.686996, 11.426147, 13.084154], [4.705724, 12.003385, 14.436876], [4.237037, 6.519621, 11.859992], [5.714114, 7.962717, 13.084154], [3.732842, 8.539955, 14.436876], [3.264154, 3.056192, 11.859992], [4.741231, 4.499287, 13.084154], [2.759959, 5.076525, 14.436876], [2.724453, 12.580624, 11.859992], [3.768349, 1.035857, 13.084154], [1.787077, 1.613096, 14.436876], [1.751571, 9.117194, 11.859992], [3.228648, 10.560289, 13.084154], [1.247376, 11.137527, 14.436876], [0.778688, 5.653764, 11.859992], [2.255765, 7.09686, 13.084154], [13.135005, 7.674098, 14.436876], [12.666318, 2.190334, 11.859992], [1.282883, 3.63343, 13.084154], [12.162123, 4.210668, 14.436876], [12.126617, 11.714766, 11.859992], [0.31, 0.17, 13.084154], [11.18924, 0.747238, 14.436876]]}, "relaxed": {"symbols": ["Pd", "Pd", "Se", "Se", "Se", "Se", "Pd", "Pd", "Se", "Se", "Se", "Se", "Pd", "Pd", "Se", "Se", "Se", "Se", "Pd", "Pd", "Se", "Se", "Se", "Se", "Pd", "Pd", "Se", "Se", "Se", "Se", "S", "Pt", "Se", "S", "Pt", "Se", "S", "Pt", "Se", "S", "Pt", "Se", "S", "Pt", "Se", "S", "Pt", "Se", "S", "Pt", "Se", "S", "Pt", "Se", "S", "Pt", "Se", "S", "Pt", "Se", "S", "Pt", "Se", "S", "Pt", "Se", "S", "Pt", "Se", "S", "Pt", "Se", "S", "Pt", "Se"], "cell": [[12.860512, 0.0, 0.0], [0.433181, 12.987862, 0.0], [0.0, 0.0, 21.347469]], "positions": [[10.532234, 7.788882, 7.815568], [6.643533, 6.499874, 7.81202], [6.140349, 4.236912, 7.053777], [7.138769, 8.767258, 8.547728], [8.937159, 6.112405, 7.044515], [4.334947, 6.934551, 8.511554], [7.797631, 2.589637, 7.783751], [3.905438, 1.301904, 7.865584], [3.832223, 12.044614, 7.078225], [4.426524, 3.574062, 8.596627], [6.189297, 0.899995, 7.076293], [1.601624, 1.676112, 8.602235], [5.479263, 10.399652, 7.813086], [1.583545, 9.075569, 7.799098], [1.084824, 6.810588, 7.072129], [2.079442, 11.3276, 8.547128], [3.883209, 8.725699, 7.0], [12.142144, 9.481571, 8.54344], [2.746128, 5.199536, 7.855821], [11.706703, 3.886793, 7.817687], [11.246034, 1.636935, 7.004594], [12.181009, 6.153966, 8.559988], [1.161533, 3.499195, 7.121014], [9.383931, 4.276111, 8.501341], [0.439194, 12.98231, 7.821631], [9.406655, 11.680868, 7.795058], [8.891091, 9.426152, 7.052375], [9.486908, 0.963102, 8.48076], [11.707209, 11.293068, 7.047861], [7.107529, 12.072093, 8.547393], [11.163154, 8.228781, 11.698462], [12.633629, 9.6974, 12.914725], [10.648701, 10.274024, 14.282529], [10.201822, 4.781793, 11.744666], [11.669033, 6.232852, 12.961062], [9.678176, 6.82824, 14.311335], [9.190618, 1.333453, 11.742762], [10.682754, 2.768719, 12.971993], [8.694059, 3.349339, 14.343245], [8.674065, 10.843457, 11.676287], [10.141343, 12.290857, 12.930741], [8.153703, 12.860018, 14.302936], [7.704972, 7.348947, 11.700039], [9.174676, 8.824002, 12.91676], [7.192054, 9.418292, 14.278468], [6.72693, 3.913122, 11.724622], [8.204487, 5.359941, 12.959058], [6.220566, 5.958398, 14.315139], [5.735601, 0.47392, 11.711798], [7.217465, 1.902928, 12.96868], [5.235651, 2.47998, 14.347469], [5.208942, 9.97121, 11.671238], [6.684953, 11.42585, 12.911638], [4.704367, 11.999481, 14.289976], [4.245153, 6.481174, 11.732017], [5.719462, 7.957473, 12.925462], [3.741288, 8.560259, 14.291844], [3.259772, 3.052771, 11.731787], [4.742748, 4.490884, 12.968207], [2.753713, 5.085191, 14.325091], [2.732724, 12.599052, 11.701846], [3.761806, 1.039916, 12.959572], [1.767393, 1.61276, 14.322782], [1.756862, 9.10003, 11.681296], [3.229793, 10.561333, 12.912018], [1.247475, 11.146751, 14.281665], [0.794626, 5.640002, 11.722764], [2.261114, 7.094633, 12.945674], [0.284066, 7.706327, 14.307849], [12.650934, 2.197346, 11.712644], [1.27841, 3.632744, 12.958621], [12.162218, 4.221181, 14.334963], [12.125469, 11.718756, 11.677297], [0.304576, 0.174136, 12.928135], [11.185089, 0.740062, 14.310272]]}}, "run_times": ["r²SCAN+rVV10 relaxation of a free sheet in VASP, on 6×6 k-points (6 atoms): 1,271 s on 16 vCPUs (Intel Xeon).", "r²SCAN and HSE06 bands of a free sheet in VASP, on 8×8 k-points (6 atoms): 266 s on 16 vCPUs (AMD EPYC).", "r²SCAN bands of a free sheet with spin–orbit coupling in VASP, on 16×16 k-points (6 atoms): 505 s on 16 vCPUs (AMD EPYC).", "r²SCAN+rVV10 relaxation of a free sheet in VASP, on 9×9 k-points (3 atoms): 334 s on 16 vCPUs (Intel Xeon).", "r²SCAN and HSE06 bands of a free sheet in VASP, on 18×18 k-points (3 atoms): 274 s on 16 vCPUs (AMD EPYC).", "r²SCAN bands of a free sheet with spin–orbit coupling in VASP, on 36×36 k-points (3 atoms): 374 s on 16 vCPUs (Intel Xeon).", "r²SCAN+rVV10 search for the stack's spacing in VASP, on 2×2 k-points (75 atoms): 1,092 s on 60 vCPUs (Intel Xeon).", "r²SCAN+rVV10 relaxation of the stack in VASP, on 2×2 k-points, 3 runs (75 atoms): 1,125 to 1,572 s each on 60 vCPUs (Intel Xeon).", "r²SCAN+rVV10 energy and dipole of the stack in VASP, on 2×2 k-points (75 atoms): 559 s on 60 vCPUs (Intel Xeon).", "r²SCAN+rVV10 energy and dipole of the stack's lower sheet in VASP, on 2×2 k-points (30 atoms): 147 s on 60 vCPUs (Intel Xeon).", "r²SCAN+rVV10 energy and dipole of the stack's upper sheet in VASP, on 2×2 k-points (45 atoms): 273 s on 60 vCPUs (Intel Xeon)."]}